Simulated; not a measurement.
{"formula": "RuPtP", "space_group": "Pnma", "property": "electric field gradients and quadrupole couplings", "method": {"name": "r²SCAN", "program": "dft", "known_error": "In our tests on 74 crystals, 83 quadrupole couplings of various elements lay typically 10% from the measured ones, and within 25% four times in five, though small ones can be far off."}, "notes": ["The gradients are for atoms at rest. Vzz is the tensor's principal value of largest size. A coupling is the size of eQVzz/h, for the isotope's tabulated quadrupole moment Q (Stone, IAEA, INDC(NDS)-0833, 2021).", "Spin–orbit coupling is left out, which can move the gradients at and beside Pt. In our tests it moved some heavy elements' by next to nothing, and Bi's in Bi₂Se₃ by over half."], "caution": "Some of these results are doubtful; see the notes after them.", "structure": {"cell": {"a": 8.045, "b": 3.846, "c": 5.641}, "sites": [["Ru", "4c", 0.1247, 0.25, 0.0506], ["Pt", "4c", 0.1167, 0.25, 0.5527], ["P", "4c", 0.3567, 0.25, 0.3114]], "relaxed_in": "r²SCAN", "starting_structure": "a guess, made by putting other elements into another crystal's structure, and relaxing or resizing it with learned potentials"}, "values": {"sites": {"Ru": {"Vzz_1e21_V_per_m2": -3.01, "asymmetry": 0.4, "Vzz_axis": "at 39° to its shortest bond (to P)", "isotope": "101Ru", "quadrupole_coupling_size_MHz": 33.4, "highest_NQR_line_MHz": 9.74}, "Pt": {"Vzz_1e21_V_per_m2": null}, "P": {"Vzz_1e21_V_per_m2": 3.93, "asymmetry": 0.9}}}, "ground_state": {"method": "r²SCAN", "program": "dft", "energy_above_hull_meV_per_atom": 0, "magnetic_order": "none"}, "notes_on_the_results": {"notes": ["In 10²¹ V/m², Vzz comes out as +5.19 (asymmetry 0.23) at Pt. That isn't given as a value, since it's what is left of large parts that cancel, on which our codes have disagreed.", "By Löwdin's projections, Ru's d orbitals hold 7.52 electrons, and dxy + dx²−y² − (dxz + dyz)/2 − dz² is +0.06, with z along the axis of Vzz. These counts move charge from anions to cations, so they compare only between sites with like neighbours, and to about 0.03 electron. A positive imbalance makes Vzz more positive, but uneven p orbitals, which aren't counted, often outweigh it.", "At P, a coarser mesh of k-points may change the gradient by up to a quarter, or by 0.04 × 10²¹ V/m² where it is small.", "Where the asymmetry is near 1, Vzz's sign and axis say little.", "The remaining notes are on the crystal's structure and ground state.", "Learned potentials relaxed some other structures of this formula and put them higher, and DFT didn't calculate them, so one may still be lower."]}, "run_times": {"this_property": ["r²SCAN single point with electric field gradients, 2 runs (12 atoms): 10 s (540 k-points) and 16 s (1,092 k-points) on 16 vCPUs (AMD EPYC).", "r²SCAN single point (12 atoms, 540 k-points): 14 s on 16 vCPUs (AMD EPYC).", "Together these used 11 vCPU-minutes."]}}